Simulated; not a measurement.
{"formula": "Mg3Ni2Al", "space_group": "Fd-3m", "property": "phonon-limited electrical resistivity", "method": {"name": "Harmonic phonons and their coupling to the electrons by linear response in r²SCAN, without spin–orbit coupling, and then the Boltzmann equation, whose result our own script scales to the converged plasma energy", "program": "dft", "known_error": "In our tests it gave 0.35 to 1.6 times the measured resistivities of 37 compounds, and typically 0.85 times."}, "notes": ["The mesh of phonons stands for a supercell 11 Å wide. The electrons' smearing of 0.4 eV, with which the phonons were calculated, can hide a weak charge-density wave. For the sums over the Fermi surface, the phonons and their coupling were interpolated onto a much denser mesh.", "The wire is a square one along an edge of the cubic cell, whose walls scatter every electron diffusely. Wires in other directions may differ: in our two tests on cubic metals, they gave up to 7% more in NiAl, and about twice as much in ReO₃.", "In our tests on 20 superconductors, λ in r²SCAN was typically 1.5 times the value inferred from experiment."], "caution": "Some of these results are doubtful; see the notes after them.", "values": {"resistivity_300K_microohm_cm": 9.9, "resistivity_rise_300K_percent_per_K": 0.38, "resistivity_77K_microohm_cm": 1.2, "resistivity_of_8nm_wire_along_best_of_three_axes_300K_microohm_cm": 27, "current_weighted_mean_free_path_300K_nm": 15, "drude_lifetime_300K_fs": 25, "electronic_thermal_conductivity_by_wiedemann_franz_300K_W_per_m_K": 74, "plasma_energy_eV": 4.5, "root_mean_square_fermi_speed_1e6_m_per_s": 0.56, "states_of_both_spins_at_fermi_level_per_eV_per_atom": 0.38, "electron_phonon_coupling_lambda": 0.17, "transport_electron_phonon_coupling": 0.18, "phonon_energy_below_which_half_of_the_transport_coupling_lies_meV": 21, "phonon_energy_below_which_half_of_the_resistivity_at_77K_lies_meV": 19}, "structure": {"origin_choice": 2, "cell": {"a": 11.43}, "sites": [["Mg", "48f", 0.43, 0.125, 0.125], ["Ni", "32e", 0.2051, 0.2051, 0.2051], ["Al", "16c", 0, 0, 0]], "relaxed_in": "r²SCAN", "starting_structure": "a guess, made by putting other elements into another crystal's structure, and relaxing or resizing it with learned potentials"}, "ground_state": {"method": "r²SCAN", "program": "dft", "energy_above_hull_meV_per_atom": 0, "magnetic_order": "none"}, "notes_on_the_results": {"notes": ["The density of states is averaged over much less than 0.1 eV, and a mean over that range differs from it.", "In μΩ cm, the resistivity is 1207 times the transport coupling, λ_tr, over the square of the plasma energy in eV, times 0.93 for how fully 300 K excites the phonons, and times 1.00 for the rest: the current favours the states that scatter least, and the bands change within kT of the Fermi level. The rise with temperature and the value at 77 K are by Ziman's formula, which at 77 K lay 10 to 80% above the full Boltzmann equation in our tests.", "The mean free path isn't scaled to the converged plasma energy, and its convergence with the mesh for the Fermi surface wasn't checked. With an eighth of the points on the mesh for the Fermi surface, the resistivity comes out within 1%, and the wire's differs by under 1%. The full mesh's density of states is within 3% of the converged one. The phonons' own mesh wasn't refined. At q = (0.5, 0.5, 0.5) in the reciprocal axes of the cell that is given, where a distortion would double the primitive cell, the phonons are merely interpolated, so an instability there could be missed."]}, "run_times": {"this_property": ["r²SCAN single point, 2 runs (24 atoms): 11 s (3×3×3 k-mesh) and 34 s (6×6×6 k-mesh) on 4 vCPUs (Intel Xeon).", "r²SCAN relaxation (24 atoms, 5×5×5 k-mesh, 2 steps): 4 s on 16 vCPUs (AMD EPYC).", "r²SCAN DFPT electron–phonon coupling with its ground state, Boltzmann resistivity and Eliashberg equations (24 atoms, 108 k-points, 4-point q-mesh, 2,048-point fine k- and q-mesh): 71 min on 60 vCPUs (Intel Xeon).", "Together these used 71 vCPU-hours."]}}